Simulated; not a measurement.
{"material": "amorphous Ta₀.₈Sr₀.₂O₂.₂ on GaN", "family": "amorphous insulators on GaN and silicon carbide", "design": {"channel": "GaN", "host": "Ta", "guest": "Sr", "share": 0.2, "nitrogen": 0}, "what": "one cell of amorphous Ta₀.₈Sr₀.₂O₂.₂", "formula": "Sr6Ta24O66", "method": "Quenched from the melt with the learned potential PET-MAD, which also gave the vibrations, and relaxed with its cell in r²SCAN (our DFT code). The gap with vibrations is from one snapshot, so its difference from the gap at rest is noisy. A gap is at Γ. It passes over one filled level for every 20 anions, and up to as many empty ones that are spread over fewer than ten atoms. The optical permittivity is from r²SCAN in VASP.", "check_against_measurements": {"summary": "Barriers for holes were compared with 18 photoemission values from three groups, mostly of simple oxides on GaN. A change of insulator within one group's values was 0.63 eV off, against 1.03 eV for predicting no change, but among the metal oxides alone it was hardly better than predicting no change. Barriers for electrons failed the same check (1.6 eV off, no better than no change), and oxynitrides, the interface's own dipole and the other properties are unchecked.", "properties": {"barrier for holes": {"bar": "missed, with an error in a change of 0.63 eV, where 0.5 was allowed and predicting no change gives 1.03", "least_change_taken_as_resolved": "0.65 eV"}}, "failed": {"barrier for electrons": "an error in a change of 1.63 eV, against a bar of 0.50 and 1.60 for predicting no change"}}, "known_limit": "Against 12 measured cases on GaN and SiC, ten of this method's conduction edges were within about 0.8 eV, as often high as low. MgO's was about 3 eV too low, and that of an oxide of Al and Ti 1.5 eV too high. So a change in the barrier for electrons between insulators was no better than predicting none.", "caveats": ["By our own rule, a cell is partly crystallised if its cations' strongest Bragg peak is over half a perfect crystal's. Glassy ones have 0.15 to 0.4 of it, and some lie between.", "The hybrid's gaps of these glasses can miss those of real films by about 2 eV either way. Silica's is 9.9 eV against a measured 8.9 (Afanas'ev and Stesmans, 2000), and MgO's barriers on GaN are 2.3 eV for holes and 0.1 for electrons, against a measured 1.2 and 2.8 (Supardan and colleagues, 2019)."], "quench_ps": 14.4, "partly_crystallised": false, "density_g_cm3": 6.609, "optical_permittivity_zz": 3.718, "gap_ev": {"r2scan": 3.881, "hse06": 4.934, "dielectric_dependent_pbe0": 5.877, "dielectric_dependent_pbe0_with_vibrations": 5.684}, "cations": {"Sr": {"anions_around": 7.333, "median_bond_angstrom": 2.603}, "Ta": {"anions_around": 5.458, "median_bond_angstrom": 1.963}}, "largest_force_left_ev_angstrom": 0.051, "structure_from_learned_potential": {"lattice_angstrom": [[11.411, 0.0, 0.0], [0.0, 11.411, 0.0], [0.0, 0.0, 11.411]], "sites_fractional": [["O", 0.2845, 0.8508, 0.0565], ["Ta", 0.4066, 0.7556, 0.4405], ["O", 0.6838, 0.2756, 0.3419], ["O", 0.7838, 0.705, 0.5524], ["Ta", 0.7916, 0.0927, 0.0216], ["Ta", 0.3917, 0.2333, 0.0777], ["O", 0.1186, 0.2124, 0.3783], ["O", 0.0569, 0.3918, 0.213], ["O", 0.9399, 0.5097, 0.7466], ["O", 0.3996, 0.0599, 0.143], ["Ta", 0.9387, 0.872, 0.9478], ["O", 0.5432, 0.5324, 0.1935], ["Ta", 0.6884, 0.5624, 0.4876], ["O", 0.9665, 0.2391, 0.5811], ["O", 0.7011, 0.914, 0.5876], ["Ta", 0.5171, 0.3113, 0.3816], ["Ta", 0.862, 0.8462, 0.638], ["O", 0.3415, 0.3416, 0.4185], ["Ta", 0.2233, 0.7137, 0.9493], ["O", 0.4567, 0.38, 0.0077], ["O", 0.3369, 0.7699, 0.8381], ["Sr", 0.8135, 0.3217, 0.7144], ["O", 0.5426, 0.1762, 0.0096], ["O", 0.1998, 0.5768, 0.8636], ["O", 0.7363, 0.577, 0.3221], ["O", 0.2768, 0.2139, 0.9725], ["O", 0.6148, 0.6267, 0.9151], ["O", 0.7586, 0.9424, 0.9538], ["O", 0.9216, 0.9055, 0.778], ["O", 0.2796, 0.4728, 0.2175], ["Sr", 0.6323, 0.8603, 0.27], ["O", 0.9488, 0.0514, 0.986], ["O", 0.8433, 0.7417, 0.9463], ["O", 0.7006, 0.4212, 0.069], ["O", 0.9733, 0.8579, 0.1176], ["O", 0.1609, 0.4773, 0.658], ["O", 0.7523, 0.2145, 0.9193], ["O", 0.8478, 0.2011, 0.1452], ["O", 0.3885, 0.4003, 0.661], ["Ta", 0.616, 0.3253, 0.9644], ["Ta", 0.6703, 0.772, 0.9256], ["Sr", 0.9898, 0.5553, 0.5332], ["O", 0.3559, 0.5933, 0.5014], ["O", 0.6915, 0.1661, 0.6183], ["O", 0.9031, 0.1137, 0.3605], ["Ta", 0.6057, 0.0606, 0.546], ["O", 0.7045, 0.0394, 0.1629], ["Ta", 0.7116, 0.5664, 0.1589], ["Ta", 0.0134, 0.1273, 0.4852], ["O", 0.4946, 0.1667, 0.4594], ["O", 0.1469, 0.6529, 0.0938], ["O", 0.544, 0.8608, 0.0257], ["O", 0.6034, 0.5959, 0.644], ["O", 0.3844, 0.0026, 0.8712], ["O", 0.6885, 0.7185, 0.1103], ["Ta", 0.3913, 0.5798, 0.1709], ["Sr", 0.3129, 0.0747, 0.3532], ["O", 0.2627, 0.2383, 0.201], ["O", 0.0485, 0.302, 0.8222], ["O", 0.2426, 0.7912, 0.4758], ["Sr", 0.073, 0.2376, 0.0238], ["O", 0.5542, 0.8272, 0.7902], ["O", 0.5783, 0.7228, 0.4568], ["O", 0.1482, 0.4502, 0.4341], ["O", 0.8332, 0.8251, 0.3269], ["O", 0.7965, 0.4583, 0.5361], ["Ta", 0.763, 0.1447, 0.2847], ["O", 0.0889, 0.8064, 0.9107], ["O", 0.0472, 0.4628, 0.9884], ["O", 0.4409, 0.7848, 0.6144], ["O", 0.4784, 0.0101, 0.6451], ["O", 0.0112, 0.7667, 0.596], ["O", 0.3708, 0.6285, 0.0195], ["Ta", 0.4073, 0.9473, 0.0236], ["O", 0.1631, 0.0474, 0.5193], ["Ta", 0.1262, 0.8831, 0.5425], ["O", 0.8756, 0.5669, 0.1189], ["Ta", 0.3858, 0.8988, 0.7372], ["O", 0.4784, 0.2911, 0.2297], ["O", 0.9514, 0.9759, 0.5576], ["O", 0.0754, 0.8916, 0.371], ["O", 0.2316, 0.9034, 0.6759], ["Ta", 0.2912, 0.4547, 0.5508], ["Ta", 0.1891, 0.3483, 0.3105], ["Ta", 0.0345, 0.5386, 0.1349], ["Ta", 0.6153, 0.7592, 0.6403], ["O", 0.6188, 0.3829, 0.8184], ["Sr", 0.4499, 0.5273, 0.821], ["O", 0.562, 0.4576, 0.446], ["O", 0.6753, 0.0403, 0.3889], ["O", 0.4411, 0.9073, 0.3936], ["O", 0.3916, 0.7059, 0.2759], ["Ta", 0.0759, 0.458, 0.8088], ["O", 0.0146, 0.6415, 0.2886], ["Ta", 0.9774, 0.8025, 0.2728], ["O", 0.7488, 0.7695, 0.7542]]}, "structure_after_r2scan": {"lattice_angstrom": [[11.301, -0.088, 0.197], [-0.088, 11.606, -0.008], [0.197, -0.008, 11.354]], "sites_fractional": [["O", 0.2806, 0.8447, 0.0588], ["Ta", 0.4111, 0.7592, 0.438], ["O", 0.6872, 0.2804, 0.3334], ["O", 0.7826, 0.7079, 0.5524], ["Ta", 0.795, 0.0906, 0.0159], ["Ta", 0.3871, 0.228, 0.0726], ["O", 0.1261, 0.2113, 0.3809], ["O", 0.0467, 0.3929, 0.227], ["O", 0.9373, 0.5059, 0.7558], ["O", 0.3867, 0.0577, 0.141], ["Ta", 0.941, 0.8707, 0.9446], ["O", 0.5367, 0.5191, 0.1973], ["Ta", 0.684, 0.5614, 0.4879], ["O", 0.9726, 0.2321, 0.5892], ["O", 0.6995, 0.9149, 0.5855], ["Ta", 0.5177, 0.3088, 0.3804], ["Ta", 0.8619, 0.8467, 0.6355], ["O", 0.3417, 0.3477, 0.4142], ["Ta", 0.2229, 0.7107, 0.9518], ["O", 0.4563, 0.3734, 0.01], ["O", 0.3338, 0.7683, 0.8344], ["Sr", 0.815, 0.3229, 0.7126], ["O", 0.5431, 0.1725, 0.0061], ["O", 0.2057, 0.5716, 0.8704], ["O", 0.7325, 0.5752, 0.3205], ["O", 0.2774, 0.2013, 0.9663], ["O", 0.6099, 0.6308, 0.91], ["O", 0.7571, 0.9434, 0.9522], ["O", 0.9257, 0.9032, 0.7746], ["O", 0.2663, 0.485, 0.2225], ["Sr", 0.6417, 0.8634, 0.2679], ["O", 0.9534, 0.0466, 0.9799], ["O", 0.8382, 0.7453, 0.9454], ["O", 0.7006, 0.4205, 0.0656], ["O", 0.9718, 0.856, 0.1153], ["O", 0.1618, 0.4898, 0.6617], ["O", 0.7588, 0.2156, 0.9183], ["O", 0.8588, 0.1979, 0.1387], ["O", 0.3863, 0.4037, 0.657], ["Ta", 0.6192, 0.3206, 0.9638], ["Ta", 0.6656, 0.7734, 0.9247], ["Sr", 0.9896, 0.5617, 0.5394], ["O", 0.358, 0.5971, 0.4968], ["O", 0.6978, 0.1626, 0.621], ["O", 0.9055, 0.1254, 0.3635], ["Ta", 0.61, 0.0612, 0.5474], ["O", 0.7084, 0.0438, 0.1621], ["Ta", 0.7068, 0.5633, 0.1585], ["Ta", 0.0155, 0.1256, 0.4868], ["O", 0.4992, 0.1731, 0.4679], ["O", 0.1382, 0.6553, 0.0973], ["O", 0.5424, 0.8614, 0.0281], ["O", 0.5967, 0.5994, 0.6445], ["O", 0.3813, 0.9972, 0.8732], ["O", 0.6786, 0.7115, 0.1117], ["Ta", 0.3903, 0.5811, 0.1741], ["Sr", 0.3233, 0.0816, 0.354], ["O", 0.255, 0.2525, 0.1905], ["O", 0.058, 0.3067, 0.8231], ["O", 0.2449, 0.791, 0.4733], ["Sr", 0.0722, 0.2387, 0.0254], ["O", 0.5516, 0.8312, 0.7887], ["O", 0.582, 0.7225, 0.454], ["O", 0.1446, 0.4469, 0.443], ["O", 0.8394, 0.8286, 0.3311], ["O", 0.7954, 0.465, 0.5373], ["Ta", 0.7687, 0.1506, 0.2815], ["O", 0.0878, 0.7973, 0.9081], ["O", 0.0488, 0.4595, 0.9973], ["O", 0.4411, 0.7887, 0.6114], ["O", 0.4758, 0.0117, 0.644], ["O", 0.0106, 0.769, 0.5925], ["O", 0.3709, 0.6283, 0.0225], ["Ta", 0.4033, 0.9439, 0.0253], ["O", 0.1663, 0.0456, 0.5155], ["Ta", 0.1289, 0.8846, 0.5388], ["O", 0.8741, 0.5692, 0.1191], ["Ta", 0.3828, 0.8986, 0.7362], ["O", 0.4747, 0.2645, 0.2345], ["O", 0.9509, 0.975, 0.5529], ["O", 0.0817, 0.8899, 0.3652], ["O", 0.2293, 0.9038, 0.6745], ["Ta", 0.2916, 0.4603, 0.549], ["Ta", 0.1842, 0.3517, 0.313], ["Ta", 0.0308, 0.5367, 0.1442], ["Ta", 0.6144, 0.7602, 0.6389], ["O", 0.6198, 0.3781, 0.8175], ["Sr", 0.4496, 0.5194, 0.8222], ["O", 0.5628, 0.4538, 0.4487], ["O", 0.6773, 0.0459, 0.3869], ["O", 0.4475, 0.9095, 0.3914], ["O", 0.3992, 0.7094, 0.2732], ["Ta", 0.076, 0.4611, 0.8152], ["O", 0.0093, 0.6404, 0.2959], ["Ta", 0.9828, 0.8002, 0.2704], ["O", 0.7467, 0.7725, 0.7534]]}, "run_times": ["r²SCAN and HSE06 on the channel's crystal in our DFT code (4 atoms): 11 s on 16 vCPUs (Intel Xeon).", "melt, quench and vibrations of the glass with PET-MAD, 6 runs (96 atoms): 1,939 to 2,238 s each on 4 vCPUs (AMD EPYC).", "r²SCAN relaxation of the glass in our DFT code, 6 runs (96 atoms): 175 to 608 s each on 16 vCPUs (AMD EPYC, Intel Xeon).", "levels of the glass in our DFT code, once with HSE06 and twice with dielectric-dependent PBE0, 6 runs (96 atoms): 215 to 542 s each on 16 vCPUs (AMD EPYC, Intel Xeon).", "melt and quench of the insulator on the channel with PET-MAD, 10 runs (273 atoms): 1,073 to 4,986 s each on 16 vCPUs (AMD EPYC).", "r²SCAN relaxation of the stack in our DFT code, 10 runs (363 atoms): 387 to 642 s each on 16 vCPUs (AMD EPYC, Intel Xeon)."]}